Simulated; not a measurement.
{"formula": "Cs2Pd2Au", "space_group": "R-3m", "property": "Bader charges", "method": {"name": "r²SCAN+rVV10, with Bader's analysis of the density", "program": "our DFT code", "known_error": "In our tests on over 100 crystals, our DFT code's and VASP's mean charges of an element differed by 0.01 e in the median, and by about 0.3 e at most, in perchlorates, where our DFT code's match a calculation with all the electrons."}, "notes": ["A Bader charge is not an oxidation state: in a salt it's usually smaller, and in an alloy it also counts how the atoms share the space.", "Our own script averages the atoms' charges, and gives any maximum of the density on a bond between two like atoms of a non-metal or metalloid to those atoms.", "Electrons between the atoms, as in an electride, count as an atom's unless the density has a maximum there.", "The values leave out spin–orbit coupling."], "caution": "The crystal's structure or ground state is in some doubt; see the notes after the results.", "structure": {"cell": {"a": 4.651, "c": 32}, "sites": [["Cs", "6c", 0, 0, 0.4209], ["Pd", "6c", 0, 0, 0.3255], ["Au", "3a", 0, 0, 0]], "relaxed_in": "r²SCAN+rVV10", "starting_structure": "a calculated one from the Alexandria database"}, "values": {"mean_charges_e": {"Cs": 0.52, "Pd": -0.29, "Au": -0.47}, "mean_basin_volumes_Å3": {"Cs": 64.0, "Pd": 22.2, "Au": 27.4}}, "ground_state": {"method": "r²SCAN+rVV10", "program": "our DFT code", "energy_above_hull_meV_per_atom": 1, "magnetic_order": "ferromagnetic", "kind_of_order_is_decided_in_this_method": false}, "notes_on_the_results": {"notes": ["The remaining notes are on the crystal's structure and ground state.", "The magnetic order is undecided, since the lowest states are too close to rank with confidence. DFT often gives a metal weak moments that the real one lacks, so this one's may not be real."]}, "run_times": {"this_property": ["Our DFT code, r²SCAN+rVV10 single point with Bader charges (5 atoms, 512 k-points, spin-polarised): 16 s on 16 vCPUs (AMD EPYC)."]}}